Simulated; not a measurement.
{"material": "amorphous SiO₂/largely crystalline HfO₂ with an oxide layer of 75% Cs and 25% Mg", "family": "dipole layers between amorphous silica and largely crystalline hafnia", "design": {"dopant": "Cs", "codopant": "Mg", "share": 25}, "added_cations_1e14_per_cm2": {"Cs": 5.44, "Mg": 1.81}, "method": "Learned potentials made this structure. NEP89 quenched the two films, and PET-MAD relaxed them, and then, with every mass set to 25 u, melted the middle of the stack at 5000 K, held it at 3200 K for 4.5 ps, cooled it to 1400 K in 9 ps and then to 100 K, and relaxed it. r²SCAN at 500 eV (PAW, Γ point, dipole correction) then relaxed it for up to 12 steps, towards 0.12 eV/Å. Atoms tagged 0 stayed where the potentials put them, and those tagged 2 moved as one body. The undoped stacks' and crystalline oxides' values were calculated beforehand in the DFT code, with the same PAW files. A threshold shift is the vacuum step of a blank, which is the same stack with a layer of HfO₂, less this stack's.", "check_against_measurements": "This method missed its check: for six elements, differences between mean shifts were 0.32 V off, where 0.25 was allowed and predicting no change gives 0.44. That supports a large change's direction, and not its size. The other quantities are unchecked. No measured shift was compared for Cs.", "limits": "There is no silicon channel, gate metal or fixed charge, and the layer was put at the interface by hand. The potentials have no explicit long-range electrostatics. PET-MAD's energies favour large dipoles more than r²SCAN's do, so it probably exaggerates differences between layers. The slab's free faces can set its gap. The melt's height is fixed by an assumed volume for each oxide, which the added thickness mostly repeats.", "note": "This is one small glass. Its step scatters from glass to glass by 0.6 to 1.2 V, depending on the layer, so only the mean of many is a prediction. A state's shares are as the DFT code divides it among the atoms, and another division would give other shares.", "zero_of_the_shifts": "The blank only adds HfO₂ to HfO₂, which should shift nothing, yet its vacuum step lies 0.26 ± 0.05 V from that of the stack with no layer, for an unknown cause. So the zero of these shifts is unsure by about that much, and those from the blank were mostly more negative than the measured ones.", "threshold_shift_of_all_cells_V": {"mean": -1.752, "standard_error": 0.116, "cells": 122, "mean_from_the_stack_with_no_layer": -1.481}, "r2SCAN": {"vacuum_step_hafnia_less_silica_eV": 0.546, "slab_gap_eV": 3.195, "highest_filled_state_shares": {"O": 0.94, "Si": 0.0, "Hf": 0.05, "Cs": 0.01, "Mg": 0.0}, "lowest_empty_state_shares": {"O": 0.67, "Si": 0.3, "Hf": 0.0, "Cs": 0.02, "Mg": 0.0}, "threshold_shift_V": -2.091, "largest_force_left_eV_per_angstrom": 0.078, "dopants": {"Cs": {"effective_coordination_number": 6.5, "oxygen_bond_angstrom": 3.138, "share_of_its_oxygens_on_Si": 0.83, "share_of_its_oxygens_on_Hf": 0.4}, "Mg": {"effective_coordination_number": 3.86, "oxygen_bond_angstrom": 1.976, "share_of_its_oxygens_on_Si": 0.86, "share_of_its_oxygens_on_Hf": 0.14}}, "Si_O_Si_bridges": 40, "oxygens_on_one_Si": 16, "O_O_bonds": 0}, "structure_from_the_learned_potentials": {"cell_angstrom": [10.5, 10.5, 30.0], "elements": "O Si Si Si O O O Si O O O O O O O Si O O Si Si O O Si O O Si O O Si O Si O Si O Si O O O Si O O O O O Si Si O O O Si O O O O Si O O Si O O O O O Si O Si O Si Si Si O O O O O Hf O Hf O O Hf Hf Hf Hf Hf O O O Hf O O O O Hf O Hf O O O O O O O O O O O O O Hf O Hf Hf O Hf Hf O O O O Hf Hf O O O Hf O O Hf O Hf Hf Hf O O O Hf O O O O Hf O O Cs Mg O Cs O Cs Cs O Cs O Cs Mg O", "tags": "1110101001101010110001001000111010000111111011110110101010000101001110101111211111112121212222212212122212221221222111112111222111222211221221211111111111111", "positions_angstrom": [[5.062, 6.275, 12.611], [0.842, 10.39, 11.149], [10.283, 4.576, 17.417], [6.634, 8.382, 7.527], [6.909, 7.766, 18.825], [3.826, 2.789, 8.842], [2.246, 10.2, 11.951], [9.465, 2.589, 8.295], [0.504, 2.255, 7.831], [2.662, 6.111, 11.56], [10.085, 0.233, 12.084], [0.215, 10.23, 7.788], [1.822, 1.663, 16.24], [9.564, 5.928, 6.107], [0.584, 9.047, 10.239], [0.152, 10.073, 6.153], [8.196, 2.168, 12.231], [6.551, 7.996, 14.018], [8.408, 1.641, 5.858], [4.251, 2.934, 7.302], [5.741, 6.997, 7.529], [4.126, 8.696, 13.025], [5.97, 5.375, 7.45], [7.142, 5.053, 6.386], [6.138, 8.448, 11.394], [5.689, 0.572, 6.12], [8.088, 7.968, 6.984], [10.138, 7.206, 8.418], [7.768, 1.792, 10.725], [0.654, 5.56, 13.347], [5.55, 7.842, 12.831], [8.391, 1.663, 7.493], [5.309, 3.627, 9.708], [6.766, 9.087, 8.969], [2.854, 0.858, 6.166], [1.548, 0.157, 5.494], [4.211, 0.313, 5.45], [1.219, 0.976, 10.001], [10.108, 7.767, 9.983], [5.792, 5.062, 17.694], [4.578, 4.415, 10.883], [0.265, 2.57, 12.991], [1.52, 7.984, 13.012], [4.683, 4.481, 7.003], [9.573, 1.546, 13.022], [2.392, 0.16, 16.063], [5.205, 2.403, 17.535], [9.045, 2.259, 9.819], [3.076, 2.492, 6.241], [3.896, 5.202, 12.17], [0.198, 6.659, 10.987], [6.43, 4.784, 8.886], [8.632, 8.2, 10.493], [9.149, 4.119, 7.898], [6.394, 3.517, 17.456], [2.651, 0.53, 7.776], [9.014, 1.116, 14.451], [9.586, 7.378, 6.884], [9.504, 0.503, 5.459], [8.792, 3.213, 5.459], [6.974, 1.133, 5.269], [6.354, 2.509, 10.258], [6.045, 9.573, 6.614], [2.594, 9.187, 13.176], [5.433, 1.809, 7.157], [8.686, 4.574, 6.404], [7.513, 0.186, 10.755], [7.295, 9.112, 10.487], [1.228, 6.537, 12.268], [1.196, 0.878, 8.41], [3.334, 4.224, 13.293], [10.424, 8.464, 5.987], [8.531, 7.827, 21.074], [10.477, 3.335, 18.598], [1.452, 2.451, 21.144], [8.541, 6.657, 19.285], [10.24, 1.201, 22.916], [3.226, 3.336, 20.519], [5.116, 7.657, 21.019], [10.311, 3.87, 15.982], [4.518, 0.675, 18.534], [10.47, 3.734, 20.614], [10.043, 9.193, 20.634], [6.452, 9.306, 20.327], [6.74, 4.98, 24.304], [8.942, 5.464, 17.703], [4.992, 8.932, 24.668], [5.036, 2.463, 21.074], [4.992, 7.564, 23.198], [10.017, 5.616, 20.274], [3.236, 3.729, 22.718], [6.74, 6.448, 22.91], [10.244, 3.729, 22.721], [10.24, 4.978, 24.307], [3.238, 1.2, 22.913], [8.417, 1.296, 19.224], [4.987, 3.682, 24.669], [1.493, 8.928, 24.67], [1.354, 9.902, 17.059], [10.239, 6.448, 22.914], [2.538, 10.358, 19.328], [1.492, 3.682, 24.681], [1.489, 0.871, 24.731], [8.49, 0.875, 24.73], [2.913, 2.239, 18.864], [8.487, 6.126, 24.728], [6.747, 3.727, 22.721], [4.991, 0.873, 24.723], [1.854, 4.829, 20.338], [4.991, 2.314, 23.197], [6.748, 8.977, 22.715], [1.137, 1.067, 18.276], [1.49, 7.563, 23.195], [1.489, 6.125, 24.728], [8.491, 7.565, 23.196], [1.31, 6.541, 19.436], [7.281, 3.106, 18.836], [1.017, 5.631, 17.668], [4.789, 9.058, 18.82], [1.45, 8.05, 20.979], [10.24, 10.225, 24.301], [3.412, 8.937, 20.41], [9.448, 1.111, 17.54], [7.058, 5.609, 20.222], [3.242, 6.449, 22.913], [6.743, 10.228, 24.3], [10.242, 8.978, 22.714], [8.56, 2.714, 20.947], [6.559, 3.758, 20.636], [8.255, 10.274, 20.6], [1.49, 2.316, 23.204], [8.492, 2.318, 23.202], [3.239, 10.225, 24.3], [8.495, 3.683, 24.679], [10.177, 7.966, 19.009], [2.423, 9.954, 14.58], [3.239, 4.977, 24.305], [6.744, 1.199, 22.91], [4.831, 10.356, 20.851], [4.992, 6.125, 24.731], [8.494, 8.932, 24.671], [5.291, 6.456, 19.285], [3.24, 8.977, 22.713], [4.707, 4.746, 20.18], [3.175, 4.165, 16.424], [9.098, 2.298, 15.993], [6.606, 0.419, 18.862], [3.513, 8.212, 9.468], [3.252, 7.035, 19.165], [4.675, 7.835, 16.18], [5.816, 1.302, 14.386], [3.923, 0.11, 16.651], [9.371, 8.928, 15.815], [7.325, 3.251, 16.174], [8.226, 5.247, 14.039], [1.388, 3.849, 13.678], [10.419, 0.531, 19.809]]}, "structure_after_r2SCAN": {"cell_angstrom": [10.5, 10.5, 30.0], "elements": "O Si Si Si O O O Si O O O O O O O Si O O Si Si O O Si O O Si O O Si O Si O Si O Si O O O Si O O O O O Si Si O O O Si O O O O Si O O Si O O O O O Si O Si O Si Si Si O O O O O Hf O Hf O O Hf Hf Hf Hf Hf O O O Hf O O O O Hf O Hf O O O O O O O O O O O O O Hf O Hf Hf O Hf Hf O O O O Hf Hf O O O Hf O O Hf O Hf Hf Hf O O O Hf O O O O Hf O O Cs Mg O Cs O Cs Cs O Cs O Cs Mg O", "tags": "1110101001101010110001001000111010000111111011110110101010000101001110101111211111112121212222212212122212221221222111112111222111222211221221211111111111111", "positions_angstrom": [[5.128, 6.158, 12.594], [0.941, 10.357, 11.09], [11.084, 4.228, 17.251], [6.634, 8.382, 7.527], [7.68, 7.392, 18.658], [3.826, 2.789, 8.842], [2.32, 10.205, 11.921], [9.465, 2.589, 8.295], [0.504, 2.255, 7.831], [2.685, 6.056, 11.558], [10.139, 0.188, 11.938], [0.215, 10.23, 7.788], [2.35, 1.353, 16.249], [9.564, 5.928, 6.107], [0.74, 9.009, 10.168], [0.152, 10.073, 6.153], [8.293, 2.082, 12.265], [6.459, 7.965, 14.058], [8.408, 1.641, 5.858], [4.251, 2.934, 7.302], [5.741, 6.997, 7.529], [4.17, 8.551, 12.679], [5.97, 5.375, 7.45], [7.142, 5.053, 6.386], [6.317, 8.287, 11.385], [5.689, 0.572, 6.12], [8.088, 7.968, 6.984], [10.138, 7.206, 8.418], [7.806, 1.767, 10.763], [0.649, 5.56, 13.36], [5.602, 7.726, 12.779], [8.391, 1.663, 7.493], [5.335, 3.605, 9.731], [6.766, 9.087, 8.969], [2.854, 0.858, 6.166], [1.548, 0.157, 5.494], [4.211, 0.313, 5.45], [1.283, 0.985, 9.982], [10.196, 7.772, 9.968], [6.485, 4.66, 17.519], [4.564, 4.351, 10.891], [0.378, 2.56, 12.894], [1.564, 7.968, 12.939], [4.683, 4.481, 7.003], [9.743, 1.475, 12.947], [2.916, -0.131, 16.006], [5.942, 1.952, 17.373], [9.057, 2.238, 9.814], [3.076, 2.492, 6.241], [3.901, 5.135, 12.189], [0.237, 6.638, 10.962], [6.43, 4.784, 8.886], [8.747, 8.287, 10.43], [9.149, 4.119, 7.898], [7.086, 3.108, 17.323], [2.651, 0.53, 7.776], [9.399, 0.866, 14.372], [9.586, 7.378, 6.884], [9.504, 0.503, 5.459], [8.792, 3.213, 5.459], [6.974, 1.133, 5.269], [6.409, 2.515, 10.28], [6.045, 9.573, 6.614], [2.711, 9.106, 13.05], [5.433, 1.809, 7.157], [8.686, 4.574, 6.404], [7.485, 0.17, 10.766], [7.36, 9.094, 10.473], [1.252, 6.489, 12.256], [1.196, 0.878, 8.41], [3.32, 4.214, 13.333], [10.424, 8.464, 5.987], [9.298, 7.4, 20.909], [11.283, 2.974, 18.403], [2.205, 2.031, 20.951], [9.289, 6.258, 19.127], [11.004, 0.782, 22.744], [3.996, 2.965, 20.378], [5.873, 7.256, 20.843], [11.064, 3.572, 15.773], [5.235, 0.235, 18.408], [11.218, 3.321, 20.457], [10.774, 8.786, 20.481], [7.194, 8.878, 20.148], [7.504, 4.561, 24.133], [9.726, 5.084, 17.535], [5.756, 8.513, 24.498], [5.795, 2.072, 20.904], [5.756, 7.145, 23.027], [10.747, 5.193, 20.107], [4.0, 3.31, 22.547], [7.504, 6.028, 22.738], [11.008, 3.31, 22.55], [11.004, 4.559, 24.136], [4.002, 0.781, 22.742], [9.089, 0.887, 19.098], [5.751, 3.263, 24.498], [2.257, 8.509, 24.499], [1.953, 9.549, 17.016], [11.003, 6.029, 22.743], [3.237, 9.938, 19.228], [2.256, 3.262, 24.51], [2.253, 0.452, 24.56], [9.254, 0.456, 24.558], [3.704, 1.823, 18.751], [9.25, 5.707, 24.557], [7.511, 3.308, 22.55], [5.755, 0.454, 24.552], [2.58, 4.427, 20.22], [5.755, 1.894, 23.026], [7.512, 8.558, 22.544], [1.873, 0.741, 18.273], [2.253, 7.144, 23.024], [2.253, 5.706, 24.557], [9.255, 7.146, 23.025], [2.038, 6.125, 19.311], [7.974, 2.707, 18.696], [1.833, 5.262, 17.486], [5.473, 8.575, 18.601], [2.187, 7.624, 20.825], [11.004, 9.806, 24.13], [4.135, 8.5, 20.249], [10.085, 0.781, 17.422], [7.788, 5.228, 20.021], [4.006, 6.03, 22.742], [7.506, 9.809, 24.129], [11.006, 8.558, 22.543], [9.306, 2.322, 20.774], [7.292, 3.393, 20.489], [8.971, 9.841, 20.459], [2.253, 1.897, 23.034], [9.256, 1.898, 23.031], [4.003, 9.806, 24.129], [9.259, 3.264, 24.508], [10.923, 7.564, 18.852], [2.772, 9.772, 14.496], [4.003, 4.558, 24.134], [7.508, 0.78, 22.739], [5.556, 9.96, 20.592], [5.756, 5.706, 24.56], [9.258, 8.512, 24.5], [6.034, 6.09, 19.073], [4.003, 8.558, 22.542], [5.453, 4.37, 20.005], [3.942, 3.625, 16.174], [9.766, 1.997, 15.901], [7.322, -0.037, 18.675], [3.629, 8.205, 9.58], [3.968, 6.61, 19.04], [4.338, 7.333, 16.082], [6.467, 0.606, 14.498], [4.46, -0.243, 16.526], [9.93, 8.704, 15.835], [8.019, 2.927, 16.04], [8.3, 5.25, 14.358], [1.359, 3.84, 13.881], [11.09, 0.148, 19.692]]}, "run_times": ["melt and quench of 2 cells with the learned potential PET-MAD, 64 runs (157 atoms): 2,923 to 5,324 s each on 4 vCPUs (AMD EPYC, Intel Xeon).", "r²SCAN relaxation, 126 runs (157 atoms): 111 to 1,093 s each on 16 vCPUs (AMD EPYC, Intel Xeon).", "HSE06 single point, 4 runs (157 atoms): 379 to 848 s each on 16 vCPUs (AMD EPYC, Intel Xeon)."]}